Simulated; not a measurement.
{"what": "Modifying a surface, as before an etch: added S, on bare Al(110)", "coverage": "6 S atoms in the cell, which is 6.7 per nm², or 3/4 for each (1×1) cell of the unreconstructed face", "series": "The coverage changes, through 1, 2, 4, 6, 8, 12 and 16 in the cell.", "method": "Plane-wave PAW DFT in our DFT code, with a smooth cutoff centred on 570 eV, a shifted 3×4 mesh, a dipole correction, and Gaussian smearing of 0.2 eV, extrapolated to zero. Slabs and gases were relaxed in r²SCAN+rVV10. RPBE and rev-vdW-DF2 are single points on the r²SCAN+rVV10 structures and lattice, and of those only rev-vdW-DF2 has dispersion. The cell keeps the untreated lattice, so a modified layer can be strained. Energies have no zero-point, thermal or spin–orbit terms, and none is a barrier. Each slab's energy had a search for lower electronic states, spin-polarised ones included. Each gas is the lowest of a few shapes, in each functional's own lowest spin, which needn't be the measured ground state.", "starting_surface": "Al₆₄, over 90.0 Å². The slab was cut from the bulk crystal, with 8 atomic layers. The lowest 3 are held at the bulk's places.", "search": "Basin hopping with short anneals, on the learned potentials PET-MAD-XS and PET-MAD-S (1.6), which have no spin, tried 6,443 structures, with the added atoms on the surface, in its bonds and beneath it. From the lowest, 200 more were tried on another learned potential. The lowest structures at a lower coverage (repeated at other sites) and with other added elements were also tried here, first on a learned potential. The surface's own atoms could move, but none was added or lost. A structure didn't count if a molecule had come off, if two like added atoms had bonded, if one lay among the held atoms, or if it stood over 6 Å above the starting top. DFT calculated 20 of them and relaxed 4, with PET-MAD-S choosing the optimiser's steps. DFT ranked them without spin, apart from the few that had a search for lower states. The lowest in this cell needn't be the real surface's form, nor one that it can reach.", "known_errors": "This kind's check against measurements passed for structures, and missed for energies and levels. In r²SCAN+rVV10, 25 bond lengths of adatoms on metals, Si and Ge were off by a mean 1.3% (0.03 Å), and the commonest site was right in all 30 layers, though for I on Ni(100) the lowest structure was a rebuilt one, and not the measured overlayer. It overbound H, O, Cl and I on metals by a mean 12% of the bond to the free atom (0.41 eV in 14 cases, against a mark of 8%), and by 28% in the four with a halogen. On those 14, rev-vdW-DF2 erred by 12% and RPBE by 5%. They take the lowest calculated coverage, which can be below the measured one. In r²SCAN+rVV10, eight changes of a work function, ionisation energy or electron affinity were off by a mean 38% (0.51 eV, against a mark of 25%), and 11 of 12 measured signs were right. The largest error was 87% (2.6 eV), for O on diamond, where the search found a rebuilt layer that the real surface needn't have. Against nine measured enthalpies of reactions among main-group gases, the bare electronic energies were off by a mean 2% (0.16 eV) in r²SCAN+rVV10, 8% in RPBE, 5% in rev-vdW-DF2 and 2% in HSE06. Against four of tungsten's fluorides, which also lack spin–orbit coupling, r²SCAN+rVV10 overbound by a mean 7% (0.9 eV). Removal energies haven't been checked against measurements, and aren't etch rates. They can jump by several eV between coverages, with how well the hole heals. Of about 1,600 whose remaining atoms another calculation also reached, a fifth were over 10% lower with the rest in its lowest known form. RPBE's removal energies can be far below the others'. In one test each on Si, TiN and HfO₂, relaxing the slabs in RPBE at its own volume raised them by 1, 5 and 19% (up to 0.65 eV), which closed under a fifth of that difference. A second search, twice as hard and from another seed, ended over 0.05 eV a cell above or below the first in 3 of 78 plain overlayers, and in 33 of 76 rebuilt layers. Those 33 differed by a median 3% of the mean reaction energy (0.04 eV), and four by over 10%. On the same structures and one k-point, VASP differed from our DFT code by a mean 0.7% in both 173 reaction energies (0.01 eV) and 100 removal energies (0.03 eV). Lower structures can still have been missed. A rebuilt layer's shift of levels depends on the structure that its search ended in, which all the methods share. In 76 such layers a second search moved it by a mean 22% (0.24 eV) in r²SCAN+rVV10, and by up to 2 eV, with a change of sign. It moved 78 plain overlayers' shifts by a mean 4%, and seven of those by 0.05 to 0.5 eV.", "lowest_structure_in_r²SCAN+rVV10": "Back bonds broken in the cell: 14. Added atoms that lie beneath a neighbour: 0. Atoms other than H, N, O, S and halogens that lie over 1.2 Å from the starting places that they best match: 4 Al (up to 2.4 Å).", "reaction_energies_eV (negative is downhill)": [{"reaction": "1/2 S₂(g) → S(surface)", "mean_from_the_starting_surface": {"r²SCAN+rVV10": -2.74, "RPBE": -2.23, "rev-vdW-DF2": -2.62}, "methods_on_its_sign": "they agree", "mean_from_4_to_6_in_the_cell": {"r²SCAN+rVV10": -2.84, "RPBE": -2.32, "rev-vdW-DF2": -2.7}}, {"reaction": "S(g) → S(surface)", "mean_from_the_starting_surface": {"r²SCAN+rVV10": -5.17, "RPBE": -4.57, "rev-vdW-DF2": -5.08}, "methods_on_its_sign": "they agree"}, {"reaction": "H₂S(g) → S(surface) + H₂(g)", "mean_from_the_starting_surface": {"r²SCAN+rVV10": -1.92, "RPBE": -1.47, "rev-vdW-DF2": -1.85}, "methods_on_its_sign": "they agree"}], "taking_off_an_atom": {"about": "The energy to take one atom of the surface into the gas, alone or with ligands from within 5 Å. PET-MAD-S ranked up to 12 unlike atoms that have enough within that reach, mostly with only their own and the nearest others, and DFT relaxed what the easiest of those left behind. That had no further search, so each value is an upper bound on its reaction's energy in this cell. A lone atom was taken from a modified site. Bonds and moves are net changes, since a like atom can drop into the hole. Only these products were tried.", "from_this_surface": [{"leaves_as": "Al(g)", "its_unpaired_electrons_in_r²SCAN+rVV10": 1, "energy_eV": {"r²SCAN+rVV10": 4.34, "RPBE": 3.56, "rev-vdW-DF2": 3.79}, "methods_on_the_sign": "they agree", "bonds_cut": {"Al–Al": 6, "Al–S": 1}, "atoms_tried": 3, "largest_move_of_the_rest_Å": 0.32}], "from_the_starting_surface": [{"leaves_as": "Al(g)", "its_unpaired_electrons_in_r²SCAN+rVV10": 1, "energy_eV": {"r²SCAN+rVV10": 3.92, "RPBE": 3.27, "rev-vdW-DF2": 3.48}, "methods_on_the_sign": "they agree", "bonds_cut": {"Al–Al": 7}, "atoms_tried": 3, "largest_move_of_the_rest_Å": 0.09}]}, "the_modified_layer": {"about": "All in r²SCAN+rVV10, as means over each group. For the surface's own atoms, two numbers are the values before and after the modification. Bonds are judged by distance. A back bond joins two of the starting surface's atoms, other than H and terminal groups, and counts as broken once it's 25% longer or another atom has gone into it. ICOHP (more negative for a stronger covalent bond, and not a bond energy) and the bond order ICOBI come from our DFT code's own, still provisional projection, and compare only between bonds of the same elements. Bader's charges are left out where their basins are in doubt. Löwdin's depend on the projection, and show only trends.", "added_atoms": [{"atoms": "6 S, bonded to 3 Al", "height_over_those_Å": 1.12, "Bader_charge_e": -1.63, "Löwdin_charge_e": -0.32, "S–Al": {"length_Å": 2.343, "range_Å": [2.28, 2.38], "ICOHP_eV": -4.64, "ICOBI": 0.67}}], "lowest_and_highest_added_atom_over_the_starting_top_Å": [1.03, 2.05], "mean_distance_to_the_nearest_like_added_atom_Å": {"S": 3.8}, "the_surface's_atoms": [{"atoms": "6 Al, bonded to 1 S of the added atoms", "rise_Å": 0.0, "Bader_charge_e": [-0.02, 0.48], "change_of_Löwdin_charge_e": 0.17, "back_bonds_an_atom": {"before": 8.3, "kept": 7.7, "broken": 0.7}, "kept_back_bonds": {"to": "Al", "length_Å": [2.803, 2.862], "ICOHP_eV": [-2.03, -1.81], "ICOBI": [0.323, 0.275]}}, {"atoms": "4 Al, bonded to 3 S of the added atoms", "rise_Å": 1.11, "Bader_charge_e": [-0.07, 1.37], "change_of_Löwdin_charge_e": 0.49, "back_bonds_an_atom": {"before": 7.0, "kept": 3.0, "broken": 4.0}, "kept_back_bonds": {"to": "Al", "length_Å": [2.791, 2.981], "ICOHP_eV": [-2.29, -1.57], "ICOBI": [0.38, 0.242]}}], "broken_back_bonds_in_the_cell": 14}, "levels_eV": {"work_function_before_and_after": {"r²SCAN+rVV10": [4.18, 4.31], "RPBE": [4.03, 4.21], "rev-vdW-DF2": [4.26, 4.48]}, "its_change": {"r²SCAN+rVV10": 0.14, "RPBE": 0.18, "rev-vdW-DF2": 0.22}}, "other_structures": {"others_that_r²SCAN+rVV10_relaxed_to_within_0.01_to_0.2_eV_a_cell": 1, "some_with_other_sites_or_bonds (which needn't be the next lowest)": [{"r²SCAN+rVV10_energy_above_this_one_eV_a_cell": 1.61, "added_atoms": "3 S bonded to 2 Al; 3 S bonded to 3 Al. Broken bonds of the surface's own: 0."}]}, "structure": {"about": "Relaxed in r²SCAN+rVV10, in Cartesian Å, and without its 40 deepest atoms.", "cell": [[11.281, 0.0, 0.0], [0.0, 7.977, 0.0], [0.0, 0.0, 29.0]], "added": ["S 4.56 3.99 13.87", "S 4.56 0.00 13.87", "S 9.54 3.99 13.87", "S 9.54 0.00 13.87", "S 1.41 1.87 12.85", "S 1.41 5.86 12.85"], "others": ["Al 10.41 2.01 12.93", "Al 3.69 2.00 12.93", "Al 10.41 5.99 12.93", "Al 3.69 5.99 12.93", "Al 5.68 7.97 11.80", "Al 5.68 3.99 11.80", "Al 8.42 7.97 11.80", "Al 8.42 3.99 11.80", "Al 7.05 1.99 10.52", "Al 7.05 5.98 10.52", "Al 1.41 5.97 10.51", "Al 1.41 1.98 10.51", "Al 4.24 5.98 10.40", "Al 4.24 1.99 10.40", "Al 9.86 5.98 10.39", "Al 9.86 1.99 10.39", "Al 2.78 3.98 9.09", "Al 2.78 7.97 9.09", "Al 0.04 3.98 9.09", "Al 0.04 7.97 9.09", "Al 8.49 7.98 9.04", "Al 8.49 3.99 9.04", "Al 5.61 7.98 9.04", "Al 5.61 3.99 9.04"]}, "run_times": ["r²SCAN+rVV10 relaxation of the starting surface in our DFT code, with other functionals' single points (64 atoms): 290 s on 16 vCPUs (AMD EPYC).", "r²SCAN+rVV10 relaxations of a gas in our DFT code, with other functionals' single points, 5 runs (1 to 3 atoms): 29 to 1,029 s each on 8 vCPUs (AMD EPYC).", "relaxations with the treatment undone, on the learned potential PET-MAD-S (1.6): 48 s on 32 vCPUs (AMD EPYC 9755).", "r²SCAN+rVV10 relaxations of the surfaces that products leave behind, in our DFT code, with other functionals' single points, 2 runs (63 to 69 atoms): 272 to 539 s each on 32 vCPUs (AMD EPYC).", "basin hopping on the learned potentials PET-MAD-XS and PET-MAD-S (1.6), 2 runs (70 atoms): 804 to 1,176 s each on 16 vCPUs (AMD EPYC).", "random changes to structures, with no calculation: 5 s on 4 vCPUs (Intel Xeon).", "relaxations with a learned potential, and not DFT, 3 runs (70 atoms): 1 to 20 s each on one shared H100.", "r²SCAN+rVV10 relaxations of a coverage's candidates in our DFT code, with other functionals' single points (70 atoms): 698 s on 32 vCPUs (AMD EPYC)."]}